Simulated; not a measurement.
{"formula": "Pd8B2Sb", "space_group": "C2/m", "property": "plasma frequency and Fermi velocity", "method": {"name": "r²SCAN", "program": "The DFT code and BoltzTraP2 26.3.1", "known_error": "In our tests on 28 metals, its plasma frequencies missed the measured ones by 13% in the median and were mostly too high, most of all in the magnets Fe and FeSn, at 1.7 and 2.6 times the measured."}, "notes": ["BoltzTraP2 interpolated the bands from 2860 irreducible k-points. The sums over the Fermi surface are at 300 K, without spin–orbit coupling. The plasma frequency is Drude's, unscreened. All electrons are taken to have one mean free path λ, which isn't calculated. Correlations that make electrons heavier are left out."], "structure": {"cell": {"a": 7.133, "b": 10.376, "c": 4.271, "beta": 103.09}, "sites": [["Pd", "4g", 0, 0.2564, 0], ["Pd", "4i", 0.3874, 0, 0.2066], ["Pd", "8j", 0.1973, 0.1348, 0.5892], ["B", "4h", 0, 0.3244, 0.5], ["Sb", "2a", 0, 0, 0]], "relaxed_in": "r²SCAN", "starting_structure": "a calculated one from the Alexandria database"}, "values": {"plasma_frequency_eV": 4.4, "rms_fermi_velocity_1e5_m_per_s": 5.42, "resistivity_times_mean_free_path_1e-16_ohm_m2": 14.5, "lowest_plasma_frequency_eV": 3.83, "highest_plasma_frequency_eV": 4.81, "resistivity_times_mean_free_path_along_best_axis_1e-16_ohm_m2": 11.9, "resistivity_times_mean_free_path_along_worst_axis_1e-16_ohm_m2": 18.2}, "ground_state": {"method": "r²SCAN", "program": "dft", "energy_above_hull_meV_per_atom": 91, "magnetic_order": "none"}, "notes_on_the_results": {"notes": ["The plasma frequency is 4.81 eV at 6° from c, 4.51 at 6° from the normal to the bc plane and 3.83 along b, with a root mean square of 4.40. On their own k-mesh, these sums have 0.35 states per eV and atom at the Fermi level.", "The resistivity times λ is 11.9 × 10⁻¹⁶ Ω m² at 5° from c, 14.6 at 5° from the normal to the bc plane and 18.2 along b, with a harmonic mean of 14.5."]}, "run_times": {"this_property": ["r²SCAN single point with band energies, 10 runs (11 atoms, 324 k-points): from 13 s (bands at 320 k-points) to 59 s (bands at 953 k-points) on 16 vCPUs, summing to 3.9 min.", "BoltzTraP2, band interpolation and Boltzmann transport, 4 runs (11 atoms, 6 bands): from 4 s (160 irreducible k-points) to 41 s (2,860 irreducible k-points) on 4 vCPUs (AMD EPYC), summing to 57 s.", "Together these used 65 vCPU-minutes."]}}